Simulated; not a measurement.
{"formula": "Au4ZnIn2Sn3", "space_group": "P3m1", "property": "plasma frequency and Fermi velocity", "method": {"name": "r²SCAN", "program": "The DFT code and BoltzTraP2 26.3.1", "known_error": "In our tests on 28 metals, its plasma frequencies missed the measured ones by 13% in the median and were mostly too high, most of all in the magnets Fe and FeSn, at 1.7 and 2.6 times the measured."}, "notes": ["BoltzTraP2 interpolated the bands from 680 irreducible k-points. The sums over the Fermi surface are at 300 K, without spin–orbit coupling. The plasma frequency is Drude's, unscreened. All electrons are taken to have one mean free path λ, which isn't calculated. Correlations that make electrons heavier are left out."], "values": {"plasma_frequency_eV": 6.07, "rms_fermi_velocity_1e5_m_per_s": 10.1, "resistivity_times_mean_free_path_1e-16_ohm_m2": 13.8, "lowest_plasma_frequency_eV": 3.8, "highest_plasma_frequency_eV": 6.93, "resistivity_times_mean_free_path_along_best_axis_1e-16_ohm_m2": 10.6, "resistivity_times_mean_free_path_along_worst_axis_1e-16_ohm_m2": 35.2}, "structure": {"cell": {"a": 4.44, "c": 13.272}, "sites": [["Au", "1a", 0, 0, 0], ["Au", "1a", 0, 0, 0.2142], ["Au", "1b", "1/3", "2/3", 0.494], ["Au", "1b", "1/3", "2/3", 0.7062], ["Zn", "1a", 0, 0, 0.4189], ["In", "1b", "1/3", "2/3", 0.2919], ["In", "1b", "1/3", "2/3", 0.9235], ["Sn", "1a", 0, 0, 0.7829], ["Sn", "1c", "2/3", "1/3", 0.11], ["Sn", "1c", "2/3", "1/3", 0.5831]], "relaxed_in": "r²SCAN", "starting_structure": "a calculated one, made by putting other elements into a structure from the Materials Project or the Crystallography Open Database and relaxing it with the learned potential PET-OMat"}, "ground_state": {"method": "r²SCAN", "program": "dft", "energy_above_hull_meV_per_atom": 23, "magnetic_order": "none"}, "notes_on_the_results": {"notes": ["The plasma frequency is 6.93 eV in the ab plane and 3.80 along c, with a root mean square of 6.07. On their own k-mesh, these sums have 0.31 states per eV and atom at the Fermi level.", "The resistivity times λ is 10.6 × 10⁻¹⁶ Ω m² in the ab plane and 35.2 along c, with a harmonic mean of 13.8."]}, "run_times": {"this_property": ["r²SCAN single point with band energies (10 atoms, 225 k-points, bands at 54 k-points): 29 s on 4 vCPUs (AMD EPYC).", "r²SCAN single point with band energies, 6 runs (10 atoms, 225 k-points): from 13 s (bands at 100 k-points) to 40 s (bands at 320 k-points) on 16 vCPUs (AMD EPYC), summing to 3.0 min.", "BoltzTraP2, band interpolation and Boltzmann transport, 4 runs (10 atoms, 9 bands): from 11 s (100 irreducible k-points) to 15 s (680 irreducible k-points) on 4 vCPUs, summing to 51 s.", "Together these used 54 vCPU-minutes."]}}